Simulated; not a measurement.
{"formula": "WIr", "space_group": "P4/mmm", "property": "relaxed structure and formation energy", "method": {"name": "r²SCAN", "program": "dft", "known_error": "On alloys and other crystals with few anions or none in our tests, it missed measured formation enthalpies by 0.05 eV per atom and volumes by 1.5% on average. Its competing phases and elements may have used any of our builds. Put on one zero, their energies agreed within 0.13 meV per atom in nine of ten, but about one magnetic run in fifty ended in another state."}, "notes": ["A learned potential took the relaxation's first steps, and DFT finished it. No distortion of lower symmetry was looked for, except any that an order of spins or orbitals brings, so the crystal may be unstable against one.", "The values with spin–orbit coupling rest on a further run, with no atom moved. All the others leave it out.", "The hull is built from a list of measured and predicted phases of these elements, in the same method. Most of those were relaxed by a learned potential and then loosely by DFT, which in a few left the potential's cell as it was.", "In our tests the cohesive energies of 22 transition metals missed by 0.4 eV per atom on average, and a compound carries its elements' errors in proportion.", "The states at the Fermi level are averaged over about 0.1 eV.", "The formation energy is relative to bcc W and fcc Ir."], "structure": {"cell": {"a": 2.759, "c": 3.909}, "sites": [["W", "1a", 0, 0, 0], ["Ir", "1d", 0.5, 0.5, 0.5]], "relaxed_in": "r²SCAN", "before_relaxation": {"source": "a calculated one from the Alexandria database", "space_group": "P4/mmm", "cell": {"a": 2.776, "c": 3.943}, "sites": [["W", "1a", 0, 0, 0], ["Ir", "1d", 0.5, 0.5, 0.5]]}}, "values": {"formation_energy_eV_per_atom": -0.295, "energy_above_hull_meV_per_atom": 6, "cohesive_energy_eV_per_atom": 7.84, "band_gap_eV": 0.0, "states_at_fermi_level_per_eV_per_atom": 0.4, "unenhanced_sommerfeld_coefficient_mJ_per_K2_per_mol_of_atoms": 0.94, "density_g_per_cm3": 20.98, "volume_Å3_per_atom": 14.88, "magnetic_order": "none", "formation_energy_with_spin_orbit_eV_per_atom": -0.286, "band_gap_with_spin_orbit_eV": 0.0, "states_at_fermi_level_with_spin_orbit_per_eV_per_atom": 0.42, "dimensions_of_bonding": 3, "is_polar": false, "nearest_neighbours_Å": {"Ir–Ir": 2.76, "W–W": 2.76}, "neighbours": {"W": "4 W at 2.76 Å and 8 Ir at 2.76 Å [cuboctahedron]", "Ir": "4 Ir at 2.76 Å and 8 W at 2.76 Å [cuboctahedron]"}, "lowest_mixture_of_other_formulas": [{"formula": "WIr2", "space_group": "Pnma", "share_of_atoms": 0.75, "formation_energy_eV_per_atom": -0.367, "structure_is_from": "Alexandria"}, {"formula": "W", "share_of_atoms": 0.25}], "energy_above_that_mixture_meV_per_atom": -20}, "measured": ["Measured on IrW (Pmma): volume 14.78 Å³/atom (diffraction)."], "notes_on_the_results": {"notes": ["The crystal lies 6 meV per atom above another structure of this formula, a measured one (COD 1523681) in space group Pmma. That structure has a formation energy of −0.301 eV per atom and 14.9 Å³ per atom, and is listed with 4 atoms in its primitive cell. On its own mesh of k-points, that structure's gap is zero in r²SCAN.", "No lower state came from starting with parallel spins."]}, "run_times": {"relaxation_and_ground_state": ["The learned potential PET-MAD, first guess at the structure, which DFT may not use (2 atoms): 13 s on 4 vCPUs (AMD EPYC).", "r²SCAN single point, 4 runs (2 atoms): from 6 s (256 k-points, spin-polarised) to 8 s (1,694 k-points, spin-polarised, light settings) on 4 vCPUs (AMD EPYC), summing to 27 s.", "r²SCAN relaxation, 2 runs (2 atoms): 13 s (2,916 k-points, 5 steps) and 15 s (6,936 k-points, 4 steps) on 4 vCPUs (AMD EPYC).", "r²SCAN single point with band energies (2 atoms, 1,372 k-points, bands at 591 k-points): 8 s on 4 vCPUs (AMD EPYC).", "r²SCAN single point with density of states (2 atoms, 4,608 k-points): 14 s on 4 vCPUs (AMD EPYC).", "r²SCAN+SOC single point with density of states (2 atoms, 4,608 k-points): 11 s on 16 vCPUs (AMD EPYC).", "Together these used 8.9 vCPU-minutes."]}}